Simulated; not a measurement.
{"formula": "Sr3Sc2O6", "space_group": "I4/mmm", "property": "surface energy and band edges", "of": {"face": "(0 0 1)", "termination": "O, with Sr at 0.35 Å beneath it as cut"}, "method": {"name": "r²SCAN on a slab, with HSE06 for the band edges that are marked so", "program": "dft", "known_error": "In our tests on ten faces, ionisation energies were on average 0.4 eV off in HSE06 and 0.8 in r²SCAN, and up to 1.1 and 1.7 too low (MgO), and seven faces' affinities 0.3 and 0.4 eV off on average, and up to 0.9 and 1.2; the surface energy is untested."}, "notes": ["The cut breaks 12.2 Sr–O (2.41 Å) bonds per nm², for the two new faces together.", "The slab is bare and stoichiometric. A learned potential (PET-OMat) chose its cut and starting positions, from which r²SCAN relaxed it, with its middle held. A reconstruction may have been missed.", "The remaining notes are on the crystal's structure and ground state.", "The gap in r²SCAN is typically 20 to 30% too narrow, by our tests."], "values": {"surface_energy_J_per_m2": 0.88, "ionisation_energy_eV": 4.64, "electron_affinity_eV": 1.61, "ionisation_energy_hse06_eV": 5.42, "electron_affinity_hse06_eV": 1.37, "gap_at_face_eV": 3.03, "tensile_surface_stress_averaged_over_directions_N_per_m": 1.4, "outer_atoms_move_out_from_slab_middle_A": {"O": -0.03}}, "structure": {"cell": {"a": 4.056, "c": 20.066}, "sites": [["Sr", "2a", 0, 0, 0], ["Sr", "4e", 0, 0, 0.1811], ["Sc", "4e", 0, 0, 0.3986], ["O", "4e", 0, 0, 0.3013], ["O", "8g", 0, 0.5, 0.0826]], "relaxed_in": "r²SCAN", "starting_structure": "a calculated one, made by putting other elements into a structure from the Materials Project or the Crystallography Open Database and relaxing it with the learned potential PET-OMat", "slab": {"atoms": 33, "thickness_A": 30.1, "surface_cell": {"a": 4.06, "b": 4.06, "gamma": 90.0}}}, "ground_state": {"method": "r²SCAN", "program": "dft", "energy_above_hull_meV_per_atom": 35, "magnetic_order": "none"}, "run_times": {"this_property": ["The learned potential PET-OMat, first guess at the structure, which DFT may not use (11 atoms): 9 s on 4 vCPUs (Intel Xeon).", "The learned potential PET-OMat, screening and relaxations of candidate slabs, 3 runs (at most 128 atoms): from 35 s (1 face) to 5.6 min (13 faces) on 16 vCPUs (Intel Xeon), summing to 7.2 min.", "r²SCAN relaxation in a fixed cell, 7 runs (cell with vacuum): from 11 s (33 atoms, 16 k-points, 2 steps) to 39 s (55 atoms, 8 k-points, 8 steps) on 16 vCPUs (AMD EPYC), summing to 3.1 min.", "r²SCAN relaxation in a fixed cell (22 atoms, 16 k-points, cell with vacuum, 4 steps): 17 s on 4 vCPUs (AMD EPYC).", "r²SCAN single point, 12 runs: from 8 s (11 atoms, 75 k-points) to 37 s (33 atoms, 10 k-points, cell with vacuum) on 4 vCPUs (AMD EPYC), summing to 4.4 min.", "r²SCAN single point, 3 runs (55 atoms, 10 k-points, cell with vacuum): 23 to 29 s each on 16 vCPUs (AMD EPYC), summing to 78 s.", "r²SCAN single point with band energies, 4 runs (cell with vacuum): from 18 s (33 atoms, 25 k-points, bands at 23 k-points) to 52 s (55 atoms, 10 k-points, bands at 24 k-points) on 16 vCPUs (AMD EPYC), summing to 2.8 min.", "r²SCAN single point with band energies (11 atoms, 49 k-points, bands at 1 k-point): 6 s on 4 vCPUs (AMD EPYC).", "HSE06 single point with band energies (11 atoms, 49 k-points, bands at 2 k-points): 7 s on 16 vCPUs (AMD EPYC).", "HSE06 single point, 4 runs (9 k-points, cell with vacuum): from 36 s (22 atoms) to 8.7 min (33 atoms) on 16 vCPUs (AMD EPYC), summing to 26 min.", "Together these used 11 vCPU-hours.", "These runs were for 4 cuts of its faces together."]}}